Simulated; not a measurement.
{"formula": "K5BrCl4", "space_group": "C2/m", "property": "orbital make-up of the electronic states", "method": {"name": "r²SCAN+rVV10, with Löwdin's projections of the states", "program": "our DFT code", "known_error": "In our tests on 61 crystals, our DFT code and VASP agreed within 0.05 eV on a centre and 1 point on a share nine times in ten, but another choice of orbitals often changes a share by 10 to 60% of itself, and typically moves a centre by 0.1 eV, or by 0.3 for an early metal's d and 0.7 for a metal's p."}, "notes": ["Our DFT code projects the states on free atoms' orbitals, made orthogonal by Löwdin's method, and our own script averages over energy, so counts and shares are approximate.", "A shell's centre is the mean energy of the middle 80% of its filled states, over all its element's atoms, and its marks are the means around their 10% and 90% points. Its count includes its share of the bonds, so a formally empty shell has one too.", "Energies are from the valence-band top, and states are counted down to −17 eV. A shell may have gaps between its marks, so its centre is a mean and needn't be a level. Weight in a distant band can pull a mark far out, and the centre too.", "The shares of the highest filled and the lowest empty state are means over any states that are degenerate with them. Those within 0.3 eV can differ, since a flatter band nearby can outweigh that state.", "These states are calculated without spin–orbit coupling, which would split Br 4p.", "The remaining notes are on the crystal's structure and ground state.", "The gap of a halide in r²SCAN+rVV10 is typically 25 to 35% too narrow, by our tests."], "caution": "Some of these results are doubtful; see the notes after them.", "structure": {"cell": {"a": 14.764, "b": 4.451, "c": 10.909, "beta": 119.49}, "sites": [["K", "2a", 0, 0, 0], ["K", "4i", 0.2023, 0, 0.8069], ["K", "4i", 0.3949, 0, 0.6044], ["Br", "2c", 0, 0, 0.5], ["Cl", "4i", 0.2016, 0, 0.2969], ["Cl", "4i", 0.4018, 0, 0.1001]], "relaxed_in": "r²SCAN+rVV10", "starting_structure": "a calculated one from the Alexandria database"}, "values": {"filled_shells": {"K 3p": {"electrons_per_atom": 6.0, "centre_eV": -11.21, "lower_mark_eV": -11.3, "upper_mark_eV": -11.1}, "Br 4p": {"electrons_per_atom": 5.8, "centre_eV": -0.36, "lower_mark_eV": -0.9, "upper_mark_eV": -0.1}, "Cl 3p": {"electrons_per_atom": 5.8, "centre_eV": -0.83, "lower_mark_eV": -1.2, "upper_mark_eV": -0.6}}, "shares_within_0.3_eV_of_the_valence_band_top_percent": {"Br 4p": 80, "Cl 3p": 18, "the rest": 2}, "shares_within_0.3_eV_of_the_conduction_band_bottom_percent": {"Cl 3p": 1, "the rest": 98}, "shares_of_the_highest_filled_state_percent": {"Br 4p": 91, "Cl 3p": 8, "the rest": 1}, "shares_of_the_lowest_empty_state_percent": {"the rest": 100}}, "ground_state": {"method": "r²SCAN+rVV10", "program": "our DFT code", "energy_above_hull_meV_per_atom": 3, "magnetic_order": "none"}, "notes_on_the_results": {"notes": ["The highest energy at which K 3p holds most of the states is −10.94 eV, and the next band begins 9.50 eV above that.", "The rest of the states lies in shells that aren't named, such as most elements' outer s, or in no orbital, as between the atoms. At the conduction-band bottom it is so large that the named shells are a poor description. Most metals' empty p shells aren't projected on, so their neighbours' counts and shares take in part of that weight."]}, "run_times": {"this_property": ["Our DFT code, r²SCAN+rVV10 single point with density of states (10 atoms, 6×6×6 k-mesh, 14×14×14 k-mesh for the density of states): 96 s on 16 vCPUs (Intel Xeon)."]}}